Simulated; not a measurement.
{"formula": "Fr2NaMoF6", "space_group": "Fm-3m", "property": "refractive index and optical absorption", "method": {"name": "r²SCAN+U by independent particles, moved to HSE06's gap, without excitons, local fields, phonons or spin–orbit coupling", "program": "dft", "known_error": "We have no test on magnets, and in our tests on 54 other crystals with direct gaps over 1.2 eV, it missed the refractive index measured below the gap by 3% on average."}, "notes": ["In a magnet one shift for all transitions is crude, and those within an ion's own shell, which colour many such crystals, are missing.", "Spin–orbit coupling, which is left out, may change the gap and this spectrum.", "The onsets share the error of HSE06's gap. In our one test on a magnet of a 4d or 5d metal HSE06's gap was about 2 eV wider than the measured one, and in 44 magnetic insulators of 3d metals it missed by 0.7 eV on average.", "The remaining notes are on the crystal's structure and ground state.", "Nearly all the compounds of Fr from which the hull is built are copies of like elements' compounds, so a missing competing phase is likelier than usual.", "The gap in r²SCAN+U may be too narrow, but a U on Mo or W can also open a gap in a crystal that is really a metal.", "r²SCAN+U can choose the wrong magnetic order, or give one to a crystal that really has none."], "caution": "The crystal's structure or ground state is in some doubt; see the notes after the results.", "structure": {"cell": {"a": 8.978}, "sites": [["Fr", "8c", 0.25, 0.25, 0.25], ["Na", "4a", 0, 0, 0], ["Mo", "4b", 0.5, 0.5, 0.5], ["F", "24e", 0.268, 0, 0]], "relaxed_in": "r²SCAN+U (U = 2.7 eV on Mo)", "starting_structure": "a guess, made by putting other elements into another crystal's structure, with its cell estimated from like compounds, by learned potentials and a fit to DFT's volumes"}, "values": {"refractive_index_at_long_wavelengths": 1.63, "electronic_permittivity": 2.65, "refractive_index_at_589_nm": 1.64, "abbe_number": 63, "onset_of_direct_absorption_at_1_per_μm_eV": 7.46, "onset_above_band_gap_eV": 2.93, "onset_of_direct_absorption_at_10_per_μm_eV": 7.8, "direct_absorption_at_589_nm_per_μm": 0, "efficiency_of_an_ideal_solar_cell_0.5_μm_thick_by_direct_absorption_percent": 0.0}, "ground_state": {"method": "r²SCAN+U", "program": "dft", "energy_above_hull_meV_per_atom": 0, "magnetic_order": "ferromagnetic", "kind_of_order_is_decided_in_this_method": false}, "notes_on_the_results": {"notes": ["Every transition is moved down by 0.09 eV, which makes the least direct gap 4.64 eV, as in HSE06. The band gap in HSE06 is 4.52 eV, and without a phonon or the flip of a spin nothing is absorbed between the two.", "The transition across r²SCAN+U's least direct gap, at Γ, is forbidden or nearly so: its Kane energy 2|p|²/m is under 0.01 eV. The first transition at that point whose mean Kane energy is 1 eV or more lies 2.80 eV higher.", "Direct absorption that is under 1 per μm, but can still matter in a thick piece, begins at the least direct gap of 4.64 eV.", "Up to 12 eV, the mean ε₂, smoothed by 0.1 eV, has peaks of 2.2 at 8.4 eV, 3.2 at 9.2 eV and 4.0 at 10.4 eV.", "The remaining notes are on the crystal's structure and ground state.", "The magnetic order is undecided, since the lowest states are too close to rank with confidence.", "The gap depends on the order: in r²SCAN+U and on the same k-points, another state, with opposed spins and no net moment, has a gap that is 0.11 eV wider."]}, "run_times": {"this_property": ["HSE06 single point with band energies (10 atoms, 3×3×3 k-mesh, bands at 4 k-points, spin-polarised): 30 s on 16 vCPUs (Intel Xeon).", "PBEsol+U single point (10 atoms, 16 k-points, spin-polarised): 8 s on 4 vCPUs (Intel Xeon).", "HSE06 single point (10 atoms, 3×3×3 k-mesh, spin-polarised): 8 s on 16 vCPUs (AMD EPYC).", "r²SCAN+U single point with independent-particle optics, 2 runs (10 atoms, 6×6×6 k-mesh, spin-polarised): 50 s (1 k-point for the optics, 27 empty bands) and 2.4 min (42 empty bands, k·p interpolation between the k-points) on 4 vCPUs.", "Together these used 24 vCPU-minutes."]}}